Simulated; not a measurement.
{"formula": "Ag6SnBi", "space_group": "Pmm2", "property": "Bader charges", "method": {"name": "r²SCAN, with Bader's analysis of the density", "program": "our DFT code", "known_error": "In our tests on over 100 crystals, our DFT code's and VASP's mean charges of an element differed by 0.01 e in the median, and by about 0.3 e at most, in perchlorates, where our DFT code's match a calculation with all the electrons."}, "notes": ["A Bader charge is not an oxidation state: in a salt it's usually smaller, and in an alloy it also counts how the atoms share the space.", "Our own script averages the atoms' charges, and gives any maximum of the density on a bond between two like atoms of a non-metal or metalloid to those atoms.", "Electrons between the atoms, as in an electride, count as an atom's unless the density has a maximum there.", "The values leave out spin–orbit coupling.", "The remaining notes are on the crystal's structure and ground state.", "r²SCAN puts grey tin, the reference for Sn, about 0.1 eV per atom too far below white tin, the metal (against the real difference in Mehl et al., arXiv:2010.07168). So a metal's formation energy can be about 0.1 eV too high for each Sn atom, as our fit to measured intermetallics also finds, with a wide scatter. That changes its energy above the hull only where elemental Sn is a competing phase."], "values": {"mean_charges_e": {"Ag": -0.05, "Sn": 0.22, "Bi": 0.11}, "mean_basin_volumes_Å3": {"Ag": 18.6, "Sn": 21.6, "Bi": 24.7}}, "structure": {"cell": {"a": 4.802, "b": 6.143, "c": 5.344}, "sites": [["Ag", "1a", 0, 0, 0], ["Ag", "1d", 0.5, 0.5, 0.3754], ["Ag", "2g", 0, 0.2619, 0.5498], ["Ag", "2h", 0.5, 0.2603, 0.8637], ["Sn", "1b", 0, 0.5, 0.048], ["Bi", "1c", 0.5, 0, 0.37]], "relaxed_in": "r²SCAN", "starting_structure": "a calculated one, made by putting other elements into a structure from the Materials Project or the Crystallography Open Database and relaxing it with the learned potential PET-OMat"}, "ground_state": {"method": "r²SCAN", "program": "our DFT code", "energy_above_hull_meV_per_atom": 50, "magnetic_order": "none"}, "run_times": {"this_property": ["Our DFT code, r²SCAN single point with Bader charges (8 atoms, 560 k-points): 45 s on 4 vCPUs (AMD EPYC)."]}}